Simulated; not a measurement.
{"formula": "TlGeBrF6", "space_group": "P1", "property": "effective masses", "method": {"name": "r²SCAN without spin–orbit coupling or phonons, as the bare bands' conductivity masses, averaged over each edge's carriers at 300 K", "program": "The DFT code and BoltzTraP2 26.3.1", "known_error": "We have no test on bands as narrow as its holes', whose masses depend strongly on the functional, and whose real carriers often hop as small polarons, while in our tests the electrons' masses of 12 semiconductors were 8% off HSE06's."}, "notes": ["A carrier's mass is the harmonic mean over directions.", "The distance to the next band is the least at one k-point, among the states within 0.1 eV of the edge.", "Spin–orbit coupling on its heavy atoms can change the masses markedly.", "Values are capped at 50 mₑ. A heavier mass is only rough, and the interpolation's noise can make it far too light.", "Coordinates of k are in the reciprocal axes of the conventional cell.", "The remaining notes are on the crystal's structure and ground state.", "The gap of a halide in r²SCAN is typically 25 to 35% too narrow, by our tests."], "structure": {"cell": {"a": 4.719, "b": 5.336, "c": 5.629, "alpha": 96.61, "beta": 90.49, "gamma": 100.69}, "sites": [["Tl", "1a", 0, 0, 0], ["Ge", "1a", 0.9475, 0.4363, 0.6463], ["Br", "1a", 0.4732, 0.9188, 0.2042], ["F", "1a", 0.0776, 0.3085, 0.369], ["F", "1a", 0.1602, 0.756, 0.6531], ["F", "1a", 0.2347, 0.3317, 0.8128], ["F", "1a", 0.658, 0.5201, 0.5049], ["F", "1a", 0.7468, 0.116, 0.701], ["F", "1a", 0.8359, 0.5542, 0.9456]], "relaxed_in": "r²SCAN", "starting_structure": "a calculated one from the Alexandria database"}, "values": {"electron_mass_mₑ": 0.51, "electron_masses_by_direction_mₑ": {"at 2° from a": 0.29, "along c": 0.67, "normal to the ac plane": 1.1}, "electron_density_of_states_mass_mₑ": 0.56, "effective_density_of_conduction_states_at_300_K_per_cm3": 1.1e+19, "conduction_bottom_at": "Γ", "distance_to_the_next_conduction_band_eV": "over 5", "hole_mass_mₑ": 18, "hole_masses_by_direction_mₑ": {"at 8° from the normal to the bc plane": 8.3, "at 6° from [011]": 25, "at 11° from [01−1]": "over 50"}, "hole_density_of_states_mass_mₑ": 22, "effective_density_of_valence_states_at_300_K_per_cm3": 2.6e+21, "valence_top_at": "near k = (0.42, −0.43, 0.16)", "distance_to_the_next_valence_band_eV": 0.37}, "ground_state": {"method": "r²SCAN", "program": "dft", "energy_above_hull_meV_per_atom": 49, "magnetic_order": "none"}, "notes_on_the_results": {"notes": ["Electrons, whose edge lies at Γ: 0.29 mₑ at 2° from a, 0.67 along c and 1.05 normal to the ac plane, with a harmonic mean of 0.51. Their density-of-states mass, with all bands and valleys, is 0.56 mₑ. At the edge's own wavevector, the next band lies 5.42 eV higher. Among the states within 0.1 eV of the edge, that vertical distance falls to about 5.28 eV.", "Holes, whose edge lies at a point near k = (0.42, −0.43, 0.16): 8.26 mₑ at 8° from the normal to the bc plane, 24.7 at 6° from [011] and 110 at 11° from [01−1], with a harmonic mean of 17.6. Their density-of-states mass, with all bands and valleys, is 22.3 mₑ. At the edge's own wavevector, the next band lies 0.57 eV lower. Among the states within 0.1 eV of the edge, that vertical distance falls to about 0.37 eV."]}, "run_times": {"this_property": ["r²SCAN single point with band energies, 5 runs (9 atoms, 75 k-points): from 11 s to 14 s (both of those: bands at 320 k-points) on 16 vCPUs (Intel Xeon), summing to 64 s.", "r²SCAN single point with band energies (9 atoms, 75 k-points, bands at 1 k-point): 12 s on 4 vCPUs (Intel Xeon).", "BoltzTraP2, band interpolation and Boltzmann transport (9 atoms, 3 bands, 736 irreducible k-points): 15 s on 4 vCPUs (Intel Xeon).", "Together these used 19 vCPU-minutes."]}}